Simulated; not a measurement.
{"material": "amorphous W₆₂Ni₁₄Nb₁₃Mo₁₁", "family": "amorphous metals", "design": {"base": "W", "second": "Ni", "second_percent": 14, "third": "Mo", "third_percent": 11, "fourth": "Nb", "fourth_percent": 13}, "nominal_atomic_percent": {"Mo": 11.0, "Nb": 13.0, "Ni": 14.0, "W": 62.0}, "method": "One cell of this glass, which learned potentials quenched from the melt and DFT then relaxed. One cell's values scatter about the glass's. So fast a quench leaves more disorder than a real glass has, and the composition may really crystallise or unmix. VASP then calculated the cells in r²SCAN at one k-point, without spin. A cell counts as relaxed if no force is over 0.15 eV/Å. For the moduli, our DFT code relaxed the atoms of this cell further, to a tolerance of 0.01 eV/Å, in r²SCAN at one k-point, at VASP's volume and with spin treated as in VASP. No atom moved by more than 0.05 Å. Our DFT code then relaxed the atoms again under each of six strains, at ±1%. A cell gives no moduli if an atom then moves by over 0.15 Å. One k-point is coarse for a metal, so a finer mesh could move the moduli either way. The moduli are Voigt's averages, an upper bound. Neighbours are counted within the mean of their solid-angle shells, and their means are over the atoms. The mean bond length averages each kind of bond's median. The formation energy is from the elements' crystals and molecules, whose runs had their own cutoff and k-meshes, with no correction.", "check_against_measurements": {"summary": "Against measurements on amorphous metals, this method's mean error, and its root-mean-square error in a change, were: density 3% high and 9% (31 cases); Young's modulus 9% low and 17% (58 cases, and 2 with no value). Over amorphous materials of all sorts, they were 1% high and 2% for 50 bond lengths, and 1% high and 13% for 53 coordination numbers. No formation energy or thermal conductivity was compared. Magnetisations were compared almost only for alloys rich in Fe, Co and Ni. The spins start parallel, so a dilute alloy can keep a moment here and really be no ferromagnet, as Co₄₅Y₅₅ did, with 0.12 T. Moduli for which DFT relaxed the atoms under strain, as here, weren't compared with measurements. In those that were, a learned potential proposed how the atoms shift, which relaxes them less fully, and so gives stiffer values. So this record's method is probably further below measured moduli, on average, than that comparison shows.", "properties": {"density": {"bar": "missed, with an error in a change of 9%, against a bar of 5.5% and 80% for predicting no change", "least_change_taken_as_resolved": "10%"}, "Young's modulus": {"bar": "unchecked", "least_change_taken_as_resolved": "22%"}}}, "known_limit": "The mean bond length averages each kind of bond's median length, by their numbers. So it isn't a true mean, and can't show a tail of long bonds.", "atoms_in_the_cell": {"Mo": 11, "Nb": 12, "Ni": 14, "W": 61}, "density_g_per_cm3": 15.23, "youngs_modulus_gpa": 158.724, "mean_coordination": 12.612, "mean_bond_length_angstrom": 2.848, "formation_energy_ev_per_atom": 0.319, "bulk_modulus_gpa": 252.315, "shear_modulus_gpa": 56.884, "failures": [], "structure_from_the_learned_potential": {"cubic_cell_side_angstrom": 11.561, "positions_angstrom": {"Mo": [[10.876, 4.768, 7.911], [9.517, 7.081, 6.853], [11.519, 1.919, 8.531], [10.255, 2.743, 5.914], [4.352, 9.917, 3.762], [4.428, 0.205, 1.874], [11.348, 10.458, 9.019], [9.404, 8.171, 4.436], [10.606, 5.23, 5.128], [0.383, 1.63, 4.369], [6.387, 2.538, 1.962]], "Nb": [[4.228, 8.651, 6.462], [3.777, 5.896, 2.117], [1.195, 7.52, 8.602], [8.713, 5.424, 9.207], [3.623, 8.815, 9.76], [4.179, 1.861, 11.481], [6.893, 0.234, 3.308], [5.052, 6.334, 5.355], [2.327, 0.114, 3.681], [0.768, 8.843, 11.203], [10.651, 8.572, 1.999], [9.946, 6.704, 0.071]], "Ni": [[7.923, 7.877, 10.434], [10.381, 7.778, 9.408], [5.201, 1.632, 6.711], [5.378, 7.624, 2.8], [4.609, 10.837, 11.016], [2.128, 9.706, 7.7], [5.954, 10.885, 5.703], [1.931, 9.464, 5.278], [6.813, 6.367, 7.38], [10.533, 3.2, 3.049], [7.466, 5.848, 0.079], [5.867, 8.142, 8.824], [4.971, 1.187, 4.302], [3.195, 4.785, 4.505]], "W": [[3.553, 11.357, 6.106], [9.359, 9.998, 11.356], [2.477, 4.298, 0.493], [3.999, 6.356, 8.099], [9.922, 5.848, 2.751], [6.274, 9.664, 1.411], [1.144, 4.714, 3.32], [6.043, 5.829, 9.701], [8.262, 4.508, 6.492], [4.244, 3.82, 9.725], [2.942, 2.272, 5.097], [10.13, 3.219, 10.397], [1.897, 4.583, 8.764], [0.287, 7.463, 4.361], [2.214, 11.189, 0.478], [7.69, 6.284, 4.653], [7.358, 0.001, 7.665], [3.532, 8.717, 1.209], [11.336, 11.38, 1.959], [7.11, 8.671, 6.765], [8.555, 10.472, 5.46], [5.305, 4.509, 0.499], [9.465, 0.973, 3.942], [11.415, 4.071, 0.943], [11.16, 10.383, 4.386], [7.975, 7.629, 1.862], [8.774, 10.293, 2.474], [9.164, 1.467, 1.208], [7.18, 3.037, 10.696], [8.641, 2.601, 8.232], [5.555, 7.543, 0.078], [2.261, 11.509, 9.403], [11.355, 0.55, 11.082], [1.539, 9.369, 2.634], [1.136, 3.596, 6.336], [3.909, 3.032, 2.655], [3.074, 6.522, 10.802], [1.126, 6.726, 1.549], [8.928, 0.606, 9.857], [8.98, 9.512, 8.42], [5.853, 1.291, 9.351], [6.569, 5.371, 2.576], [1.493, 2.544, 10.519], [1.066, 0.313, 6.589], [2.919, 7.488, 3.965], [7.529, 1.758, 5.753], [11.309, 9.135, 6.709], [6.174, 3.808, 7.889], [1.905, 6.372, 6.281], [0.381, 5.649, 10.459], [3.796, 4.1, 6.803], [1.52, 2.043, 1.865], [4.829, 10.723, 8.252], [8.688, 4.09, 1.038], [3.036, 1.934, 8.095], [10.011, 0.322, 6.998], [8.249, 3.522, 3.822], [5.714, 3.705, 4.89], [6.8, 8.966, 4.155], [6.868, 0.475, 0.308], [6.791, 10.076, 10.017]]}}, "structure_relaxed_by_dft": {"cubic_cell_side_angstrom": 11.57, "positions_angstrom": {"Mo": [[10.825, 4.792, 7.904], [9.675, 7.097, 6.84], [11.536, 1.952, 8.529], [10.215, 2.754, 5.924], [4.362, 9.9, 3.783], [4.384, 0.178, 1.869], [11.475, 10.495, 9.023], [9.488, 8.183, 4.465], [10.653, 5.252, 5.098], [0.344, 1.621, 4.385], [6.491, 2.428, 2.027]], "Nb": [[4.172, 8.654, 6.418], [3.84, 5.914, 2.042], [1.143, 7.477, 8.568], [8.724, 5.357, 9.291], [3.202, 9.045, 9.874], [4.171, 1.803, 11.521], [6.863, 0.087, 3.348], [5.191, 6.283, 5.493], [2.332, 0.182, 3.703], [0.714, 8.773, 11.239], [10.663, 8.595, 1.979], [9.888, 6.737, 0.092]], "Ni": [[7.855, 7.765, 9.997], [10.39, 7.775, 9.449], [5.22, 1.647, 6.711], [5.411, 7.608, 2.834], [4.625, 10.789, 11.014], [2.16, 9.754, 7.643], [5.945, 10.944, 5.742], [1.946, 9.484, 5.222], [6.969, 6.495, 7.583], [10.608, 3.175, 3.016], [7.457, 5.917, 0.128], [5.469, 8.11, 8.992], [4.969, 1.19, 4.269], [3.342, 4.853, 4.426]], "W": [[3.575, 11.393, 6.097], [9.298, 9.872, 11.235], [2.521, 4.319, 0.455], [3.981, 6.357, 8.123], [10.003, 5.822, 2.731], [6.233, 9.641, 1.443], [1.224, 4.717, 3.32], [6.027, 5.764, 9.753], [8.255, 4.56, 6.503], [4.269, 3.741, 9.71], [2.958, 2.343, 5.087], [10.134, 3.193, 10.429], [1.869, 4.558, 8.767], [0.382, 7.502, 4.254], [2.163, 11.241, 0.478], [7.76, 6.308, 4.58], [7.319, 0.066, 7.687], [3.507, 8.669, 1.188], [11.301, 11.446, 1.979], [6.876, 8.868, 7.167], [8.552, 10.405, 5.54], [5.358, 4.436, 0.487], [9.39, 0.976, 3.885], [11.476, 4.118, 0.935], [11.153, 10.423, 4.404], [7.939, 7.651, 1.943], [8.764, 10.195, 2.526], [9.116, 1.469, 1.189], [7.201, 2.97, 10.74], [8.642, 2.569, 8.232], [5.587, 7.614, 0.027], [2.303, 0.058, 9.416], [11.346, 0.537, 11.094], [1.539, 9.443, 2.631], [1.095, 3.632, 6.313], [4.002, 3.071, 2.611], [3.063, 6.542, 10.741], [1.138, 6.729, 1.536], [8.97, 0.532, 9.832], [9.099, 9.553, 8.356], [5.824, 1.261, 9.397], [6.559, 5.256, 2.6], [1.434, 2.594, 10.553], [1.088, 0.318, 6.578], [2.96, 7.47, 3.922], [7.548, 1.746, 5.706], [11.427, 9.131, 6.665], [6.187, 3.886, 7.897], [1.883, 6.304, 6.228], [0.348, 5.678, 10.453], [3.806, 4.119, 6.777], [1.57, 2.03, 1.824], [4.818, 10.707, 8.262], [8.722, 4.104, 1.018], [2.996, 1.988, 8.042], [10.049, 0.318, 6.981], [8.365, 3.633, 3.864], [5.787, 3.706, 4.924], [6.786, 8.926, 4.348], [6.845, 0.42, 0.308], [6.831, 10.067, 9.982]]}}, "run_times": ["tight r²SCAN relaxation in our DFT code, 5 runs (98 to 102 atoms): 37 to 54 s each on 16 vCPUs (AMD EPYC, Intel Xeon).", "r²SCAN relaxations in our DFT code at a strain of each sign, 16 runs (98 to 102 atoms): 83 to 335 s each on 16 vCPUs (AMD EPYC, Intel Xeon)."]}